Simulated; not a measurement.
{"formula": "Nb5Pd4Au", "space_group": "P4/mmm", "property": "Mössbauer parameters", "of": {"nucleus": "197Au"}, "method": {"name": "r²SCAN", "program": "dft", "known_error": "Those of linear gold(I) were 11 to 38% too small, and those of square-planar gold(III) up to 1.9 mm/s off, most of all where the measured one is near zero."}, "notes": ["Spin–orbit coupling is left out, which can move the gradients at and beside Au. In our tests it moved some heavy elements' by next to nothing, and Bi's in Bi₂Se₃ by over half.", "The line was fitted to shifts from −1.47 to +2.45 mm/s, so one outside that range may be further off."], "structure": {"cell": {"a": 2.805, "c": 20.752}, "sites": [["Nb", "1a", 0, 0, 0], ["Nb", "2g", 0, 0, 0.1978], ["Nb", "2g", 0, 0, 0.395], ["Pd", "2h", 0.5, 0.5, 0.099], ["Pd", "2h", 0.5, 0.5, 0.2969], ["Au", "1d", 0.5, 0.5, 0.5]], "relaxed_in": "r²SCAN", "starting_structure": "a calculated one from the Alexandria database"}, "values": {"sites": {"Au": {"isomer_shift_mm_per_s": null, "quadrupole_splitting_mm_per_s": -2.0, "Vzz_1e21_V_per_m2": -18.8, "asymmetry": 0, "Vzz_axis": "along c"}}}, "ground_state": {"method": "r²SCAN", "program": "dft", "energy_above_hull_meV_per_atom": 49, "magnetic_order": "none"}, "notes_on_the_results": {"notes": ["The parameters are for atoms at rest. Velocities are for the γ ray of 77.3 keV. The splitting has the sign of eQVzz, for the ground level's tabulated quadrupole moment Q of +547 mb (Stone, IAEA, INDC(NDS)-0833, 2021).", "At Au the isomer shift comes out as +3.43 mm/s.", "By Löwdin's projections in the DFT code, Au's d orbitals hold 9.54 electrons, and dxy + dx²−y² − (dxz + dyz)/2 − dz² is +0.05, with z along the axis of Vzz. These counts move charge from anions to cations, so they compare only between sites with like neighbours, and to about 0.03 electron. A positive imbalance makes Vzz more positive, but uneven p orbitals, which aren't counted, often outweigh it.", "The isomer shift is against a source in Pt, from the density at the nucleus by a straight line that is fitted to the measured shifts of 12 sites. It misses those by nearly a fifth of their range, so the shift isn't given as a value."]}, "run_times": {"this_property": ["r²SCAN single point with electric field gradients (10 atoms, 2,646 k-points): 89 s on 4 vCPUs (Intel Xeon).", "r²SCAN single point with electric field gradients on a coarser k-mesh as a check (10 atoms, 1,156 k-points): 51 s on 4 vCPUs (Intel Xeon).", "r²SCAN single point (10 atoms, 676 k-points): 34 s on 4 vCPUs (AMD EPYC).", "Together these used 12 vCPU-minutes."]}}